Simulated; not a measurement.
{"material": "Pb(001) on Al-ended AlB₂(0001) (aluminium diboride structure)", "family": "metal films on borides", "design": {"metal": "Pb(001)", "substrate": "AlB2(0001):Al"}, "interface": "Pb(001) on Al-ended AlB₂(0001) (aluminium diboride structure)", "metal_structure": "fcc", "model": "A clean film on a clean face, at 0 K. It is strained to a common cell with at least six of its atoms to a layer, and never to a smaller one or a multiple of that, even where the two lattices match, so it usually meets the face at many different sites. The work of adhesion is the work to part them, or twice the metal's surface energy if that is less. The contact angle follows from it by the Young–Dupré equation.", "method": "r²SCAN+rVV10 with PAW at 450 eV, in the DFT code. The learned potential PET-MAD searched for the face's reconstruction and the film's placing, and DFT relaxed the lowest that it found, with the ceramic's lower half held and the film's outer layers rigid. There is no dipole correction. Each material's crystal and surface energy, and an insulator's band edges, were calculated once beforehand, and aren't among this design's timed runs.", "check_against_measurements": {"summary": "The work of adhesion was compared with published wetting, mostly read at second hand (Samsonov 1973, Passerone 2006 and 2007, and others). Nearly all is of liquid drops, whose works were divided by 0.78, the median ratio of the liquids' measured tensions to the calculated surface energies. On 18 pairs, changes were 1.21 J/m² off, against 1.36 for predicting none. All 18 were calculated to wet fully, though 13 were measured at over 90°, perhaps on oxidised faces. Each value is then twice the metal's surface energy, whatever the substrate. With one disputed pair, Cu on TiB₂, the method is no better than predicting no change. The height is unchecked. Those pairs are all on TiB₂, ZrB₂ and HfB₂, so the other borides are unchecked, as are films of Sb, Bi and compounds.", "properties": {"work of adhesion": {"bar": "missed, with an error in a change of 1.21 J/m² where at most 0.45 was allowed, and 55% of signs right where 80% were needed", "least_change_taken_as_resolved": "1.3 J/m²"}}}, "warnings": ["This face's ending names its highest atoms, or an ionic crystal's highest cation, which needn't make up its whole outer plane."], "work_of_adhesion_J_per_m2": 0.93, "work_to_part_J_per_m2": 1.05, "work_to_part_before_sides_relax_J_per_m2": 1.22, "work_to_part_by_PET_MAD_J_per_m2": 0.96, "given_back_as_sides_relax_J_per_m2": {"film": 0.14, "ceramic": 0.03}, "contact_angle_degrees": 0, "metal_surface_energy_J_per_m2": 0.47, "ceramic_surface_energy_mean_of_both_faces_J_per_m2": 1.58, "first_layer_above_highest_ceramic_atom_angstrom": 2.53, "first_layer_to_nearest_ceramic_atom": {"Pb–B": {"least_angstrom": 4.2, "mean_angstrom": 4.27, "film_atoms": 7, "film_atoms_near_the_least": 7, "near_means_within_angstrom": 0.35}, "Pb–Al": {"least_angstrom": 2.88, "mean_angstrom": 2.91, "film_atoms": 7, "film_atoms_near_the_least": 7, "near_means_within_angstrom": 0.35}}, "in_the_top_angstrom_of_a_cell_of_the_bare_face": "1 Al", "area_angstrom2": 85.4, "film_principal_strains": [0.0466, -0.0504], "angle_as_laid_between_film_shortest_in_plane_bond_and_face_shortest_repeat_degrees": 12.2, "k_mesh": [5, 2, 1], "crystals": ["AlB₂ is indexed in P6/mmm, with a = 2.994 Å, c = 3.259 Å, as DFT relaxed it. It started from the Materials Project's entry mp-944, which PET-MAD relaxed first."], "structure_relaxed_by_PET_MAD": {"cell_angstrom": [[0.0, 5.185, 0.0], [-16.464, -2.592, 0.0], [0.0, 0.0, 29.387]], "elements": ["B", "B", "B", "B", "B", "B", "B", "B", "B", "B", "B", "B", "B", "B", "B", "B", "B", "B", "B", "B", "B", "B", "Al", "Al", "Al", "Al", "Al", "Al", "Al", "Al", "Al", "Al", "Al", "B", "B", "B", "B", "B", "B", "B", "B", "B", "B", "B", "B", "B", "B", "B", "B", "B", "B", "B", "B", "B", "B", "Al", "Al", "Al", "Al", "Al", "Al", "Al", "Al", "Al", "Al", "Al", "B", "B", "B", "B", "B", "B", "B", "B", "B", "B", "B", "B", "B", "B", "B", "B", "B", "B", "B", "B", "B", "B", "Al", "Al", "Al", "Al", "Al", "Al", "Al", "Al", "Al", "Al", "Al", "Pb", "Pb", "Pb", "Pb", "Pb", "Pb", "Pb", "Pb", "Pb", "Pb", "Pb", "Pb", "Pb", "Pb", "Pb", "Pb", "Pb", "Pb", "Pb", "Pb", "Pb", "Pb", "Pb", "Pb", "Pb", "Pb", "Pb", "Pb"], "positions_angstrom": [[-13.463, 0.861, 5.5], [-10.469, 0.861, 5.5], [-11.966, -1.732, 5.5], [-7.476, 0.861, 5.5], [-8.972, 3.454, 5.5], [-4.482, 0.861, 5.5], [-5.979, 3.454, 5.5], [-1.488, 0.861, 5.5], [-2.985, 3.454, 5.5], [-14.959, -1.732, 5.5], [-16.456, 0.861, 5.5], [-14.959, 1.725, 5.5], [-11.966, 1.725, 5.5], [-13.463, -0.868, 5.5], [-8.972, 1.725, 5.5], [-10.469, -0.868, 5.5], [-5.979, 1.725, 5.5], [-7.476, -0.868, 5.5], [-2.985, 1.725, 5.5], [-4.482, 4.317, 5.5], [-16.456, -0.868, 5.5], [-1.489, 4.317, 5.5], [-14.959, -0.002, 6.964], [-11.965, -0.002, 6.964], [-13.462, 2.59, 6.964], [-8.972, -0.002, 6.964], [-10.469, 2.59, 6.964], [-5.978, -0.002, 6.964], [-7.475, 2.59, 6.964], [-2.985, -0.002, 6.964], [-4.482, 2.59, 6.964], [-16.456, 2.59, 6.964], [-1.488, 2.59, 6.964], [-13.471, 0.864, 8.723], [-10.477, 0.864, 8.723], [-11.974, -1.728, 8.723], [-7.484, 0.864, 8.723], [-8.98, 3.457, 8.723], [-4.49, 0.864, 8.723], [-5.987, 3.457, 8.723], [-1.497, 0.864, 8.723], [-2.994, 3.457, 8.723], [-14.968, -1.728, 8.723], [0.0, 3.457, 8.723], [-14.968, 1.728, 8.723], [-11.974, 1.728, 8.723], [-13.471, -0.864, 8.723], [-8.981, 1.728, 8.723], [-10.477, -0.864, 8.723], [-5.987, 1.728, 8.723], [-7.484, -0.864, 8.723], [-2.994, 1.728, 8.723], [-4.49, 4.321, 8.723], [0.0, 1.728, 8.723], [-1.497, 4.321, 8.723], [-14.977, -0.0, 10.333], [-11.984, 0.002, 10.327], [-13.481, 2.593, 10.332], [-8.988, 0.0, 10.332], [-10.485, 2.594, 10.327], [-5.998, 0.0, 10.331], [-7.493, 2.592, 10.332], [-3.002, 0.002, 10.327], [-4.5, 2.594, 10.327], [-0.008, 0.0, 10.333], [-1.504, 2.594, 10.33], [-13.481, 0.863, 11.966], [-10.484, 0.868, 11.948], [-11.982, -1.723, 11.945], [-7.49, 0.851, 11.979], [-8.985, 3.452, 11.968], [-4.499, 0.868, 11.952], [-5.995, 3.45, 11.963], [-1.503, 0.866, 11.963], [-3.002, 3.462, 11.943], [-14.976, -1.739, 11.977], [-16.473, 0.855, 11.97], [-14.976, 1.72, 11.952], [-11.983, 1.735, 11.962], [-13.478, -0.866, 11.969], [-8.989, 1.723, 11.963], [-10.484, -0.859, 11.959], [-5.994, 1.722, 11.957], [-7.491, -0.873, 11.95], [-3.002, 1.736, 11.963], [-4.499, 4.325, 11.955], [-16.474, -0.872, 11.953], [-1.507, 4.322, 11.966], [-15.005, -0.04, 13.642], [-11.973, 0.046, 13.609], [-13.467, 2.601, 13.66], [-9.006, -0.01, 13.663], [-10.507, 2.635, 13.623], [-5.998, -0.026, 13.667], [-7.488, 2.55, 13.63], [-3.02, 0.046, 13.606], [-4.489, 2.633, 13.635], [-16.47, -2.63, 13.654], [-1.535, 2.618, 13.654], [-2.86, 3.978, 16.214], [-0.499, 6.618, 16.19], [-7.582, 4.05, 16.141], [-5.219, 6.622, 16.213], [-12.298, 4.006, 16.212], [-9.942, 6.615, 16.211], [-14.645, 6.629, 16.166], [-2.878, 6.583, 18.742], [-0.528, 4.019, 18.75], [-7.59, 6.619, 18.741], [-5.243, 4.014, 18.738], [-12.301, 6.593, 18.741], [-9.933, 4.011, 18.741], [-14.642, 4.02, 18.754], [-2.896, 4.113, 21.41], [-0.544, 6.705, 21.41], [-7.6, 4.113, 21.41], [-5.248, 6.705, 21.41], [-12.304, 4.113, 21.41], [-9.952, 6.705, 21.41], [-14.657, 6.705, 21.41], [-2.896, 6.705, 23.887], [-0.544, 4.113, 23.887], [-7.6, 6.705, 23.887], [-5.248, 4.113, 23.887], [-12.304, 6.705, 23.887], [-9.952, 4.113, 23.887], [-14.657, 4.113, 23.887]]}, "structure_relaxed_by_DFT": {"cell_angstrom": [[0.0, 5.185, 0.0], [-16.464, -2.592, 0.0], [0.0, 0.0, 29.387]], "elements": ["B", "B", "B", "B", "B", "B", "B", "B", "B", "B", "B", "B", "B", "B", "B", "B", "B", "B", "B", "B", "B", "B", "Al", "Al", "Al", "Al", "Al", "Al", "Al", "Al", "Al", "Al", "Al", "B", "B", "B", "B", "B", "B", "B", "B", "B", "B", "B", "B", "B", "B", "B", "B", "B", "B", "B", "B", "B", "B", "Al", "Al", "Al", "Al", "Al", "Al", "Al", "Al", "Al", "Al", "Al", "B", "B", "B", "B", "B", "B", "B", "B", "B", "B", "B", "B", "B", "B", "B", "B", "B", "B", "B", "B", "B", "B", "Al", "Al", "Al", "Al", "Al", "Al", "Al", "Al", "Al", "Al", "Al", "Pb", "Pb", "Pb", "Pb", "Pb", "Pb", "Pb", "Pb", "Pb", "Pb", "Pb", "Pb", "Pb", "Pb", "Pb", "Pb", "Pb", "Pb", "Pb", "Pb", "Pb", "Pb", "Pb", "Pb", "Pb", "Pb", "Pb", "Pb"], "positions_angstrom": [[-13.463, 0.861, 5.5], [-10.469, 0.861, 5.5], [-11.966, -1.732, 5.5], [-7.476, 0.861, 5.5], [-8.972, 3.454, 5.5], [-4.482, 0.861, 5.5], [-5.979, 3.454, 5.5], [-1.488, 0.861, 5.5], [-2.985, 3.454, 5.5], [-14.959, -1.732, 5.5], [-16.456, 0.861, 5.5], [-14.959, 1.725, 5.5], [-11.966, 1.725, 5.5], [-13.463, -0.868, 5.5], [-8.972, 1.725, 5.5], [-10.469, -0.868, 5.5], [-5.979, 1.725, 5.5], [-7.476, -0.868, 5.5], [-2.985, 1.725, 5.5], [-4.482, 4.317, 5.5], [-16.456, -0.868, 5.5], [-1.489, 4.317, 5.5], [-14.959, -0.002, 6.964], [-11.965, -0.002, 6.964], [-13.462, 2.59, 6.964], [-8.972, -0.002, 6.964], [-10.469, 2.59, 6.964], [-5.978, -0.002, 6.964], [-7.475, 2.59, 6.964], [-2.985, -0.002, 6.964], [-4.482, 2.59, 6.964], [-16.456, 2.59, 6.964], [-1.488, 2.59, 6.964], [-13.471, 0.864, 8.723], [-10.477, 0.864, 8.723], [-11.974, -1.728, 8.723], [-7.484, 0.864, 8.723], [-8.98, 3.457, 8.723], [-4.49, 0.864, 8.723], [-5.987, 3.457, 8.723], [-1.497, 0.864, 8.723], [-2.994, 3.457, 8.723], [-14.968, -1.728, 8.723], [0.0, 3.457, 8.723], [-14.968, 1.728, 8.723], [-11.974, 1.728, 8.723], [-13.471, -0.864, 8.723], [-8.981, 1.728, 8.723], [-10.477, -0.864, 8.723], [-5.987, 1.728, 8.723], [-7.484, -0.864, 8.723], [-2.994, 1.728, 8.723], [-4.49, 4.321, 8.723], [0.0, 1.728, 8.723], [-1.497, 4.321, 8.723], [-14.97, 0.012, 10.319], [-11.977, 0.005, 10.314], [-13.474, 2.6, 10.318], [-8.983, 0.008, 10.319], [-10.477, 2.598, 10.315], [-5.99, 0.009, 10.32], [-7.487, 2.604, 10.319], [-2.994, 0.005, 10.314], [-4.494, 2.599, 10.316], [-0.003, 0.011, 10.32], [-1.497, 2.6, 10.317], [-13.474, 0.878, 11.976], [-10.478, 0.88, 11.964], [-11.978, -1.711, 11.962], [-7.485, 0.874, 11.99], [-8.981, 3.469, 11.98], [-4.494, 0.881, 11.967], [-5.991, 3.469, 11.992], [-1.496, 0.879, 11.969], [-2.995, 3.475, 11.96], [-14.97, -1.717, 11.991], [-16.464, 0.876, 11.991], [-14.968, 1.742, 11.97], [-11.977, 1.747, 11.984], [-13.471, -0.848, 11.973], [-8.986, 1.744, 11.972], [-10.483, -0.846, 11.983], [-5.988, 1.743, 11.97], [-7.488, -0.851, 11.97], [-2.997, 1.748, 11.981], [-4.492, 4.339, 11.984], [-16.468, -0.85, 11.972], [-1.502, 4.339, 11.978], [-14.976, -0.025, 13.65], [-11.965, 0.073, 13.643], [-13.463, 2.624, 13.667], [-8.988, 0.01, 13.666], [-10.504, 2.658, 13.651], [-5.996, -0.003, 13.666], [-7.488, 2.559, 13.642], [-3.002, 0.083, 13.637], [-4.469, 2.648, 13.656], [-16.459, -2.61, 13.659], [-1.518, 2.634, 13.66], [-2.88, 3.959, 16.198], [-0.523, 6.578, 16.192], [-7.581, 3.996, 16.158], [-5.246, 6.581, 16.204], [-12.284, 3.959, 16.215], [-9.928, 6.569, 16.211], [-14.656, 6.586, 16.178], [-2.887, 6.589, 18.8], [-0.536, 4.047, 18.808], [-7.589, 6.652, 18.807], [-5.239, 4.032, 18.804], [-12.302, 6.595, 18.802], [-9.937, 4.019, 18.809], [-14.644, 4.055, 18.8], [-2.888, 4.077, 21.324], [-0.536, 6.669, 21.324], [-7.592, 4.077, 21.324], [-5.24, 6.669, 21.324], [-12.296, 4.077, 21.324], [-9.944, 6.669, 21.324], [-14.648, 6.669, 21.324], [-2.888, 6.669, 23.801], [-0.536, 4.077, 23.801], [-7.592, 6.669, 23.801], [-5.24, 4.077, 23.801], [-12.296, 6.669, 23.801], [-9.944, 4.077, 23.801], [-14.648, 4.077, 23.801]]}, "work_of_adhesion_is_capped": "The calculated work to part is larger than the metal's own work of cohesion, so the work of adhesion is the latter. The work to part is the interface's, and a margin of under about 0.1 J/m² doesn't settle which would break first.", "run_times": ["search of a film's placings with PET-MAD (127 atoms): 54 s on 16 vCPUs (AMD EPYC).", "r²SCAN+rVV10 relaxation of a slab, 5 runs (28 to 127 atoms): 49 to 261 s each on 16 vCPUs (Intel Xeon)."]}